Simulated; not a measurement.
{"formula": "Ti2Ge", "space_group": "Pnma", "property": "orbital make-up of the electronic states", "method": {"name": "r²SCAN, with Löwdin's projections of the states", "program": "our DFT code", "known_error": "In our tests on 61 crystals, our DFT code and VASP agreed within 0.05 eV on a centre and 1 point on a share nine times in ten, but another choice of orbitals often changes a share by 10 to 60% of itself, and typically moves a centre by 0.1 eV, or by 0.3 for an early metal's d and 0.7 for a metal's p."}, "notes": ["Our DFT code projects the states on free atoms' orbitals, made orthogonal by Löwdin's method, and our own script averages over energy, so counts and shares are approximate.", "A shell's centre is the mean energy of the middle 80% of its filled states, over all its element's atoms, and its marks are the means around their 10% and 90% points. Its count includes its share of the bonds, so a formally empty shell has one too.", "Energies are from the Fermi level, and states are counted down to −17 eV. A shell may have gaps between its marks, so its centre is a mean and needn't be a level. Weight in a distant band can pull a mark far out, and the centre too.", "Densities of states are of both spins, and are converged to about 5%, except beside narrow peaks and in dips. Those at the Fermi level are averaged over about 0.1 eV, so beside a steep edge they take in its tail.", "The rest of the states lies in shells that aren't named, such as most elements' outer s, or in no orbital, as between the atoms. Most metals' empty p shells aren't projected on, so their neighbours' counts and shares take in part of that weight.", "The remaining notes are on the crystal's structure and ground state.", "r²SCAN can give a metal moments that are too large, or that the real one lacks, and can choose the wrong order."], "caution": "The crystal's structure or ground state is in some doubt; see the notes after the results.", "values": {"filled_shells": {"Ti 3d": {"electrons_per_atom": 2.9, "centre_eV": -1.51, "lower_mark_eV": -4.3, "upper_mark_eV": -0.4}, "Ge 4s": {"electrons_per_atom": 1.4, "centre_eV": -9.12, "lower_mark_eV": -10.0, "upper_mark_eV": -6.9}, "Ge 4p": {"electrons_per_atom": 3.3, "centre_eV": -3.01, "lower_mark_eV": -4.6, "upper_mark_eV": -1.5}}, "states_at_the_fermi_level_per_eV_per_atom": 0.49, "mean_states_per_eV_per_atom_in_ranges_from_the_fermi_level": {"−1.5 to 0 eV": 0.93, "−0.3 to 0 eV": 0.47, "0 to 0.3 eV": 0.69, "0 to 1.5 eV": 0.75}, "shares_at_the_fermi_level_percent": {"Ti 3d": 89, "Ge 4p": 5, "the rest": 5}, "states_at_the_fermi_level_per_eV_per_atom_of_its_element": {"Ti 3d": 0.66, "Ge 4s": 0.005, "Ge 4p": 0.072}}, "structure": {"cell": {"a": 6.726, "b": 3.575, "c": 8.213}, "sites": [["Ti", "4c", 0.0511, 0.25, 0.1669], ["Ti", "4c", 0.1295, 0.25, 0.564], ["Ge", "4c", 0.2404, 0.25, 0.8633]], "relaxed_in": "r²SCAN", "starting_structure": "a calculated one from the Alexandria database"}, "ground_state": {"method": "r²SCAN", "program": "our DFT code", "energy_above_hull_meV_per_atom": 37, "magnetic_order": "antiferromagnetic", "kind_of_order_is_decided_in_this_method": false}, "notes_on_the_results": {"notes": ["Within 1.5 eV of the Fermi level the density of states, per eV and atom and averaged over about 0.1 eV, is highest (1.49) at −0.95 eV. It stays above half of that from −1.38 to −0.38 eV. Within 1.5 eV of the Fermi level it is lowest (0.36) at the lower end of that range.", "The remaining notes are on the crystal's structure and ground state.", "The crystal lies 37 meV per atom above another structure of this formula, one from Alexandria in space group P-62m.", "The magnetic order is undecided, since the lowest states are too close to rank with confidence.", "In its magnetic order, a distortion strains the crystal by up to 0.4% and shifts atoms by up to 0.01 Å, which is averaged out in the structure that is given."]}, "run_times": {"this_property": ["Our DFT code, r²SCAN single point with density of states (24 atoms, 160 k-points, 882-point k-mesh for the density of states, spin-polarised): 4.0 min on 16 vCPUs (Intel Xeon)."]}}